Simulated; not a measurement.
{"fragment": "Hf(CpH)", "formula": "HfC5H6", "abbreviations": {"CpH": "cyclopentadiene, C5H6"}, "face": "HfN(100)", "about": "Part of a network of reactions for the thermal atomic layer deposition of HfN on itself. The slab was cut from the crystal at rev-vdW-DF2's lattice (a = 4.529 Å), and is 6.9 Å thick, with its lowest 50% of atoms held and Hf and N outermost. In rev-vdW-DF2 it had the lowest surface energy of 6 endings with the film's own formula, of 6 low-index faces that aren't polar, each in its smallest cell. In rev-vdW-DF2's tests of this slab with Cl, CO and an adatom, a finer k-mesh than the energies' moved an energy of adsorption by up to 0.02 eV (1.1%), a wider cell (where the site was the same) by 0.01 eV (0.6%), and more held layers by 0.07 eV (3.0%), where the percentages are of those energies' mean size. Its low work function can bring the program's warning of density in the vacuum, but 7.5 Å more vacuum moved the energies of NH₃, NH₂ and Br by at most 0.001 eV (0.1% of their binding). Vibrations are taken on a rigid slab, so by the reduced mass the stretch of a bond to one of its N, other than H's, can be a quarter or more too low.", "method": "Plane-wave PAW DFT. rev-vdW-DF2 made the structures and vibrations, from starts that learned potentials proposed, and r²SCAN+rVV10, optB88-vdW and RPBE are single points on those structures. optB88-vdW is close kin to rev-vdW-DF2, so their agreement shows little, and RPBE has no dispersion, so it binds large fragments too weakly. A star marks what is adsorbed. Each fragment is alone in its cell on a clean face, where a film that grows is crowded and rough. Energies are electronic, with no zero-point energy unless they say so. The slab is Hf40N40, with its lowest 40 atoms held, in a cell of 1.03 nm² by 25 Å, with a dipole correction. Its k-mesh is 2×2 shifted for structures and 3×3 for energies, which are extrapolated from a Gaussian smearing of 0.2 eV. Each energy had a search for lower electronic states. rev-vdW-DF2's also tested for a magnet, and the other methods have spin only where it found one. Free molecules and solids were relaxed in rev-vdW-DF2 too, in cells and meshes of their own, and each method has one cutoff for them and the slab. Atoms count as bonded within 1.22 times the sum of their covalent radii plus 0.1 Å, and hollows of different stacking aren't told apart. Wavenumbers are with the slab held still, so by the reduced mass the stretch of a bond to one of its atoms is too low, by up to about half where that atom is much the lighter.", "search": "The learned potential PET-MAD relaxed 112 starts, which were made by docking it at random sites. It then tried 96 changes to the lowest. Another learned potential relaxed 144 more starts. DFT relaxed 4 of the proposed structures.", "known_errors": ["Against 9 binding energies of H, O and small molecules on Ru, Rh and Ir, derived from measurements, the mean absolute error was 0.33 eV (29% of the mean size) in rev-vdW-DF2, 0.49 (43%) in r²SCAN+rVV10, 0.33 (29%) in optB88-vdW and 0.29 (25%) in RPBE. In rev-vdW-DF2, all of them were too strong. RPBE's error is mostly that of NH₃ and two alkanes, which it binds too weakly or not at all. In rev-vdW-DF2, 7 differences between them of over 0.2 eV (0.61 on average) were 25% off, and 100% had the right sign. So rev-vdW-DF2 missed our pass mark (0.2 eV and 25%, with differences under 50% off and 85% right in sign). Trends between faces are barely tested. No measured case had a halogen, a precursor or a large ligand, or was on Mo or a compound.", "In all 26 whole reactions that were checked against tabulated enthalpies (of metal halides, carbonyls and RuO₄), all four methods put the way from the gaseous precursor to the film too far uphill, by a mean 1.6 to 1.9 eV a molecule (47% to 57% of the mean size). Their spread doesn't show this error, and how it's shared among the steps is unknown.", "A random 75 early fragments were searched again, about three times as hard and from another seed. In rev-vdW-DF2 that found a state over 0.1 eV lower (3% of a mean formation energy) in 6 of them, by at most 0.8 eV. The larger ones among them had had about 50 to 65 starts on PET-MAD, where later ones have 112."], "first_starts_that_became_something_else_on_PET-MAD": {"HfH(Cp)*": 1}, "formation_energy_eV": {"reaction": "Hf(solid) + 5 CH4(g) → Hf(CpH)* + 7 H2(g)", "rev-vdW-DF2": 5.49, "r²SCAN+rVV10": 5.96, "optB88-vdW": 5.35, "RPBE": 6.97, "range": "1.62 eV, 27% of their mean size (0.61 eV without RPBE)", "signs": "agree"}, "in_rev-vdW-DF2": {"bonded": "Hf to 4 Hf and 1 N; C to 1 Hf", "bonds_to_the_slab_Å": {"Hf1–N(s)": [2.16], "Hf1–Hf(s)": [3.04, 3.13, 3.15, 3.2], "C6–Hf(s)": [2.53]}, "own_bonds_Å": {"Hf1–C2": 2.53, "Hf1–C4": 2.4, "C2–C4": 1.4, "Hf1–C6": 2.27, "C4–C6": 1.5, "Hf1–C8": 2.67, "C6–C8": 1.55, "Hf1–C11": 2.45, "C2–C11": 1.41, "C8–C11": 1.53}, "bader_charge_e": -0.05, "bader_charges_e": {"Hf1": 0.99, "C2": -0.11, "C4": -0.22, "C6": -0.47, "C8": -0.01, "C11": -0.28}, "work_function_eV": {"clean": 2.87, "with_it": 3.3}, "d_band_centre_of_the_bonded_atoms_when_clean_eV": 1.44, "largest_move_of_a_slab_atom_Å": 0.14, "wavenumbers_cm-1": "45 70 76 85 124 136 217 247 300 388 523 625 684 701 783 834 866 899 915 956 981 1047 1049 1090 1127 1216 1257 1373 1393 1428 2795 2861 2906 3082 3127 3136", "structure_Å": "Hf1 0.00 0.00 2.08; C2 -1.06 -0.43 4.33; H3 -1.34 0.40 4.98; C4 -1.87 -0.90 3.28; H5 -2.90 -0.62 3.08; C6 -1.10 -1.94 2.53; H7 -1.67 -2.80 2.15; C8 0.10 -2.29 3.45; H9 -0.13 -3.17 4.09; H10 1.02 -2.53 2.88; C11 0.22 -1.01 4.30; H12 0.98 -0.88 5.07; Hf(s) 1.04 2.14 -0.06; Hf(s) 2.09 -0.95 -0.05; Hf(s) -2.04 1.12 -0.04; Hf(s) -1.01 -1.97 0.00; N(s) 0.03 0.08 -0.08"}, "doubts": ["Some of these results are doubtful; see the notes after them."], "notes_on_the_results": {"doubts": ["In DFT 2 of its 4 starts didn't stay whole, and the lowest of those became HfH(Cp)*, so this minimum may be a high and short-lived one, whose energy is no guide to how strongly the face binds it."]}, "run_times": ["a search for a fragment's poses with the learned potential PET-MAD (92 atoms): 449 s on 16 vCPUs (AMD EPYC).", "relaxations with a learned potential, and not DFT (92 atoms): 11 s on one shared H100.", "rev-vdW-DF2 relaxation of a slab, 5 runs (80 to 92 atoms): 41 to 1,952 s each on 16 vCPUs (AMD EPYC, Intel Xeon).", "rev-vdW-DF2 single point on a slab, with a search for lower electronic states, 3 runs (80 to 92 atoms): 50 to 1,043 s each on 16 vCPUs (AMD EPYC, Intel Xeon).", "r²SCAN+rVV10 single point on a slab, with a search for lower electronic states, 2 runs (80 to 92 atoms): 185 to 243 s each on 16 vCPUs (AMD EPYC, Intel Xeon).", "optB88-vdW single point on a slab, with a search for lower electronic states, 2 runs (80 to 92 atoms): 68 to 132 s each on 16 vCPUs (AMD EPYC, Intel Xeon).", "RPBE single point on a slab, with a search for lower electronic states, 2 runs (80 to 92 atoms): 60 to 64 s each on 16 vCPUs (AMD EPYC).", "rev-vdW-DF2 force constants of an adsorbate by finite differences in the DFT code, 2 runs (92 atoms): 957 to 2,216 s each on 16 vCPUs (Intel Xeon)."]}